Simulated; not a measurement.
{"formula": "Cs2SnI6", "space_group": "Fm-3m", "property": "the electronic and static permittivities, Born charges and optical vibrations at Γ", "method": {"name": "the dielectric response, starting from the crystal as relaxed in r²SCAN+rVV10", "program": "our DFT code", "as_run": ["Our DFT code calculated the response to a field by perturbation theory in r²SCAN, and the vibrations at Γ from displacements in r²SCAN+rVV10, for the relaxed crystal."], "in_general": "Perturbation theory gives the electronic permittivity and, except in most magnets, the Born charges. Where it can't take the ground state's functional, another stands in. Harmonic vibrations give the ions' part. Against measurements, r²SCAN's electronic permittivity was typically 5% off (HSE06's 2%), at worst 31% high or 66% low, and the top frequency 3%. Across 120 crystals, r²SCAN's static permittivity was typically 4% off below 20, and 21% above. Our DFT code gives the electrons' response and force constants. A repeat uses VASP. Our own scripts take slopes where runs give only forces or Berry phases, impose symmetry and sum rules, find the modes, and apply Gonze and Lee's formulas.", "caveats": ["In our tests r²SCAN's ε∞ was 7% above measurement in GaAs, but 29% in Cu₂O, whose band edge has d states."]}, "notes": ["Our DFT code calculated the response to a field by perturbation theory in r²SCAN, and the vibrations at Γ from displacements in r²SCAN+rVV10, for the relaxed crystal."], "caution": "Some of these results are doubtful; see the notes after them.", "values": {"electronic_permittivity": null, "static_permittivity": null, "refractive_index": null, "birefringence": null, "lowest_optical_vibration_at_Γ_in_cm⁻¹": null, "highest_vibration_at_Γ_without_the_longitudinal_shift_in_cm⁻¹": null, "highest_vibration_at_Γ_with_the_longitudinal_shift_in_cm⁻¹": null}, "structure": {"cell": {"a": 11.613}, "sites": [["Cs", "8c", 0.25, 0.25, 0.25], ["Sn", "4a", 0, 0, 0], ["I", "24e", 0.2474, 0, 0]], "relaxed_in": "r²SCAN+rVV10", "starting_structure": "a measured one from the Crystallography Open Database"}, "notes_on_the_results": {"notes": ["This tool's values are printed only as calculated, and are too unsure to count as results. In r²SCAN+rVV10 the least direct gap is only 0.26 eV, which is under the limit that we set for relying on the response to a field.", "Electronic permittivity ε∞, with the ions held: 4.65. Well below the gap and above the vibrations, the mean gives a refractive index of 2.156. In r²SCAN, whose gaps are usually too narrow, the least direct gap is only 0.26 eV, so the index and the figures that follow from it may be too large. In our tests r²SCAN's ε∞ was 7% above measurement in GaAs, but 29% in Cu₂O, whose band edge has d states.", "Born charges in e, as means over directions: Cs +1.35, Sn +3.71, I −1.07 (principal values −1.93, −0.64 and −0.64).", "Static permittivity, with the ions free and the cell held: 7.53. Of the 2.88 that the ions add to the mean, 1.90 comes from the vibration at 45 cm⁻¹ (kinetic energy 75% Cs and 19% I) and 0.84 from that at 163 cm⁻¹ (70% Sn and 30% I). The polar vibrations' mean frequency, weighted by what each adds and taken over inverse squares, is 54 cm⁻¹.", "Optical vibrations at Γ, without the longitudinal shift, in cm⁻¹: 13 (×3), 39 (×3), 45* (×3), 53 (×3), 77 (×3), 84* (×3), 94 (×2), 129, 163* (×3). Those marked * are infrared-active. The lowest one's kinetic energy is 100% I, and the highest one's 70% Sn and 30% I. With the field that a long polar wave brings, the highest frequency in any direction is 177 cm⁻¹.", "The lowest frequency is too near zero to tell whether the crystal would distort, since for such a vibration a real one under 20 cm⁻¹ can't be told from an imaginary one."], "on_the_method": {"caveats": ["This tool's values are printed only as calculated, and are too unsure to count as results.", "In r²SCAN, whose gaps are usually too narrow, the least direct gap is only 0.26 eV, so the index and the figures that follow from it may be too large.", "The lowest frequency is too near zero to tell whether the crystal would distort, since for such a vibration a real one under 20 cm⁻¹ can't be told from an imaginary one."]}}, "run_times": {"this_calculation": ["Our DFT code, r²SCAN+rVV10 finite-difference Γ-point phonons with their ground state (9 atoms, 5×5×5 k-mesh): 41 s on 16 vCPUs (Intel Xeon).", "Our DFT code, r²SCAN DFPT permittivity and Born charges with their ground state (9 atoms, 5×5×5 k-mesh, 5×5×5 k-mesh for the density and further k-points of its own for the field's response): 58 s on 16 vCPUs (AMD EPYC).", "Together these used 26 vCPU-minutes."]}}